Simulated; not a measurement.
{"material": "amorphous Ta₀.₆Pr₀.₄O₂.₁ on 4H-SiC", "family": "amorphous insulators on GaN and silicon carbide", "design": {"channel": "4H-SiC", "host": "Ta", "guest": "Pr", "share": 0.4, "nitrogen": 0}, "what": "one periodic stack of amorphous Ta₀.₆Pr₀.₄O₂.₁ and 4H-SiC(0001), with two interfaces", "formula": "Pr12Ta18C120H24O75Si120", "method": "Quenched from the melt with the learned potential PET-MAD, and partly relaxed in r²SCAN (our DFT code) with the channel's inner planes held. The barriers use this stack's line-up, HSE06 edges for the channel, and dielectric-dependent PBE0 edges for the vibrating glass. The channel is two mirrored halves, whose backs are capped with hydrogen and face each other across a gap.", "check_against_measurements": {"summary": "Barriers for holes were compared with 18 photoemission values from three groups, mostly of simple oxides on GaN. A change of insulator within one group's values was 0.63 eV off, against 1.03 eV for predicting no change, but among the metal oxides alone it was hardly better than predicting no change. Barriers for electrons failed the same check (1.6 eV off, no better than no change), and oxynitrides, the interface's own dipole and the other properties are unchecked.", "properties": {"barrier for holes": {"bar": "missed, with an error in a change of 0.63 eV, where 0.5 was allowed and predicting no change gives 1.03", "least_change_taken_as_resolved": "0.65 eV"}}, "failed": {"barrier for electrons": "an error in a change of 1.63 eV, against a bar of 0.50 and 1.60 for predicting no change"}}, "caveats": ["The learned potential treated Pr as La. DFT has Pr with its 4f shell in the core, so the edges leave out any 4f levels.", "The hybrid's gaps of these glasses can miss those of real films by about 2 eV either way. Silica's is 9.9 eV against a measured 8.9 (Afanas'ev and Stesmans, 2000), and MgO's barriers on GaN are 2.3 eV for holes and 0.1 for electrons, against a measured 1.2 and 2.8 (Supardan and colleagues, 2019)."], "caution": "Some of these results are doubtful; see the notes after them.", "quench_ps": 13.8, "barriers_ev": {"electrons": 0.562, "holes": 2.164}, "r2scan_gap_at_one_k_point_ev": 2.762, "largest_force_left_ev_angstrom": 0.148, "structure_from_learned_potential": {"lattice_angstrom": [[9.228, 5.328, 0.0], [-9.228, 5.328, 0.0], [0.0, 0.0, 45.523]], "sites_fractional": [["Si", 0.997, 0.5027, 0.6037], ["Si", 0.1681, 0.8329, 0.6022], ["Si", 0.0004, 0.0025, 0.6012], ["Si", 0.1642, 0.3329, 0.6009], ["Si", 0.329, 0.6593, 0.6022], ["Si", 0.3308, 0.1649, 0.6001], ["Si", 0.4953, 0.4956, 0.6029], ["Si", 0.6664, 0.8368, 0.6026], ["Si", 0.5003, 0.0023, 0.6005], ["Si", 0.6582, 0.3307, 0.6016], ["Si", 0.8347, 0.6675, 0.6043], ["Si", 0.8292, 0.1671, 0.5997], ["C", 0.1647, 0.6647, 0.5886], ["C", 0.3313, 0.9984, 0.5875], ["C", 0.1644, 0.1664, 0.5875], ["C", 0.3324, 0.4976, 0.5876], ["C", 0.4973, 0.8304, 0.5888], ["C", 0.4965, 0.3332, 0.5872], ["C", 0.6657, 0.6668, 0.5906], ["C", 0.8321, 0.0001, 0.5876], ["C", 0.6652, 0.1691, 0.5868], ["C", 0.8297, 0.4995, 0.5893], ["C", 0.9999, 0.8338, 0.5892], ["C", 0.9975, 0.3358, 0.5886], ["Si", 0.1662, 0.6661, 0.547], ["Si", 0.3327, 0.9993, 0.5464], ["Si", 0.1662, 0.1666, 0.5463], ["Si", 0.3335, 0.4997, 0.5465], ["Si", 0.4994, 0.8323, 0.5469], ["Si", 0.4996, 0.3337, 0.5463], ["Si", 0.6665, 0.6666, 0.5476], ["Si", 0.8329, 0.9996, 0.5463], ["Si", 0.6664, 0.1675, 0.546], ["Si", 0.8328, 0.5001, 0.5473], ["Si", 0.9998, 0.8331, 0.5471], ["Si", 0.9996, 0.3346, 0.5468], ["C", 0.1667, 0.5, 0.533], ["C", 0.3333, 0.8333, 0.533], ["C", 0.1667, 1.0, 0.533], ["C", 0.3333, 0.3333, 0.533], ["C", 0.5, 0.6667, 0.533], ["C", 0.5, 0.1667, 0.533], ["C", 0.6667, 0.5, 0.533], ["C", 0.8333, 0.8333, 0.533], ["C", 0.6667, 1.0, 0.533], ["C", 0.8333, 0.3333, 0.533], ["C", 0.0, 0.6667, 0.533], ["C", 0.0, 0.1667, 0.533], ["Si", 0.1667, 0.5, 0.4914], ["Si", 0.3333, 0.8333, 0.4914], ["Si", 0.1667, 1.0, 0.4914], ["Si", 0.3333, 0.3333, 0.4914], ["Si", 0.5, 0.6667, 0.4914], ["Si", 0.5, 0.1667, 0.4914], ["Si", 0.6667, 0.5, 0.4914], ["Si", 0.8333, 0.8333, 0.4914], ["Si", 0.6667, 1.0, 0.4914], ["Si", 0.8333, 0.3333, 0.4914], ["Si", 0.0, 0.6667, 0.4914], ["Si", 0.0, 0.1667, 0.4914], ["C", 0.1667, 0.6667, 0.4775], ["C", 0.3333, 0.0, 0.4775], ["C", 0.1667, 0.1667, 0.4775], ["C", 0.3333, 0.5, 0.4775], ["C", 0.5, 0.8333, 0.4775], ["C", 0.5, 0.3333, 0.4775], ["C", 0.6667, 0.6667, 0.4775], ["C", 0.8333, 0.0, 0.4775], ["C", 0.6667, 0.1667, 0.4775], ["C", 0.8333, 0.5, 0.4775], ["C", 0.0, 0.8333, 0.4775], ["C", 0.0, 0.3333, 0.4775], ["Si", 0.1667, 0.6667, 0.436], ["Si", 0.3333, 0.0, 0.436], ["Si", 0.1667, 0.1667, 0.436], ["Si", 0.3333, 0.5, 0.436], ["Si", 0.5, 0.8333, 0.436], ["Si", 0.5, 0.3333, 0.436], ["Si", 0.6667, 0.6667, 0.436], ["Si", 0.8333, 0.0, 0.436], ["Si", 0.6667, 0.1667, 0.436], ["Si", 0.8333, 0.5, 0.436], ["Si", 0.0, 0.8333, 0.436], ["Si", 0.0, 0.3333, 0.436], ["C", 1.0, 0.5, 0.4223], ["C", 0.1667, 0.8333, 0.4223], ["C", 0.0, 0.0, 0.4223], ["C", 0.1667, 0.3333, 0.4223], ["C", 0.3333, 0.6667, 0.4223], ["C", 0.3333, 0.1667, 0.4223], ["C", 0.5, 0.5, 0.4223], ["C", 0.6667, 0.8333, 0.4223], ["C", 0.5, 1.0, 0.4223], ["C", 0.6667, 0.3333, 0.4223], ["C", 0.8333, 0.6667, 0.4223], ["C", 0.8333, 0.1667, 0.4223], ["Si", 1.0, 0.5, 0.3807], ["Si", 0.1667, 0.8333, 0.3807], ["Si", 0.0, 0.0, 0.3807], ["Si", 0.1667, 0.3333, 0.3807], ["Si", 0.3333, 0.6667, 0.3807], ["Si", 0.3333, 0.1667, 0.3807], ["Si", 0.5, 0.5, 0.3807], ["Si", 0.6667, 0.8333, 0.3807], ["Si", 0.5, 1.0, 0.3807], ["Si", 0.6667, 0.3333, 0.3807], ["Si", 0.8333, 0.6667, 0.3807], ["Si", 0.8333, 0.1667, 0.3807], ["C", 0.1667, 0.6667, 0.3669], ["C", 0.3333, 0.0, 0.3669], ["C", 0.1667, 0.1667, 0.3669], ["C", 0.3333, 0.5, 0.3669], ["C", 0.5, 0.8333, 0.3669], ["C", 0.5, 0.3333, 0.3669], ["C", 0.6667, 0.6667, 0.3669], ["C", 0.8333, 0.0, 0.3669], ["C", 0.6667, 0.1667, 0.3669], ["C", 0.8333, 0.5, 0.3669], ["C", 0.0, 0.8333, 0.3669], ["C", 0.0, 0.3333, 0.3669], ["H", 0.1667, 0.6667, 0.3434], ["H", 0.3333, 0.0, 0.3434], ["H", 0.1667, 0.1667, 0.3434], ["H", 0.3333, 0.5, 0.3434], ["H", 0.5, 0.8333, 0.3434], ["H", 0.5, 0.3333, 0.3434], ["H", 0.6667, 0.6667, 0.3434], ["H", 0.8333, 0.0, 0.3434], ["H", 0.6667, 0.1667, 0.3434], ["H", 0.8333, 0.5, 0.3434], ["H", 0.0, 0.8333, 0.3434], ["H", 0.0, 0.3333, 0.3434], ["Si", 0.9974, 0.4982, 0.9982], ["Si", 0.167, 0.8337, 0.9992], ["Si", 0.9998, 0.0022, 0.9995], ["Si", 0.1652, 0.3343, 0.999], ["Si", 0.3344, 0.6698, 0.0014], ["Si", 0.3299, 0.1638, 0.9997], ["Si", 0.4941, 0.4986, 0.0005], ["Si", 0.6663, 0.8332, 0.0013], ["Si", 0.4999, 0.9997, 0.9999], ["Si", 0.6637, 0.343, 0.0005], ["Si", 0.8346, 0.6696, 0.0004], ["Si", 0.8334, 0.1692, 0.9984], ["C", 0.1647, 0.6667, 0.0128], ["C", 0.3332, 0.9991, 0.0134], ["C", 0.1654, 0.1672, 0.0133], ["C", 0.3311, 0.5014, 0.0139], ["C", 0.5011, 0.8356, 0.0147], ["C", 0.4938, 0.3324, 0.0139], ["C", 0.6652, 0.6653, 0.0138], ["C", 0.8334, 0.0013, 0.0129], ["C", 0.6651, 0.171, 0.0122], ["C", 0.8345, 0.5034, 0.0137], ["C", 0.001, 0.8358, 0.0131], ["C", 0.9988, 0.3338, 0.0133], ["Si", 0.1659, 0.6664, 0.0549], ["Si", 0.3334, 0.9998, 0.0552], ["Si", 0.1663, 0.1668, 0.055], ["Si", 0.3327, 0.5, 0.0554], ["Si", 0.5002, 0.8339, 0.0558], ["Si", 0.4985, 0.3328, 0.0554], ["Si", 0.6664, 0.6662, 0.0554], ["Si", 0.8339, 0.0007, 0.055], ["Si", 0.6665, 0.1677, 0.0547], ["Si", 0.834, 0.5005, 0.0552], ["Si", 0.0003, 0.8338, 0.0551], ["Si", 0.9997, 0.3334, 0.0548], ["C", 0.1667, 0.5, 0.069], ["C", 0.3333, 0.8333, 0.069], ["C", 0.1667, 1.0, 0.069], ["C", 0.3333, 0.3333, 0.069], ["C", 0.5, 0.6667, 0.069], ["C", 0.5, 0.1667, 0.069], ["C", 0.6667, 0.5, 0.069], ["C", 0.8333, 0.8333, 0.069], ["C", 0.6667, 1.0, 0.069], ["C", 0.8333, 0.3333, 0.069], ["C", 0.0, 0.6667, 0.069], ["C", 0.0, 0.1667, 0.069], ["Si", 0.1667, 0.5, 0.1106], ["Si", 0.3333, 0.8333, 0.1106], ["Si", 0.1667, 1.0, 0.1106], ["Si", 0.3333, 0.3333, 0.1106], ["Si", 0.5, 0.6667, 0.1106], ["Si", 0.5, 0.1667, 0.1106], ["Si", 0.6667, 0.5, 0.1106], ["Si", 0.8333, 0.8333, 0.1106], ["Si", 0.6667, 1.0, 0.1106], ["Si", 0.8333, 0.3333, 0.1106], ["Si", 0.0, 0.6667, 0.1106], ["Si", 0.0, 0.1667, 0.1106], ["C", 0.1667, 0.6667, 0.1245], ["C", 0.3333, 0.0, 0.1245], ["C", 0.1667, 0.1667, 0.1245], ["C", 0.3333, 0.5, 0.1245], ["C", 0.5, 0.8333, 0.1245], ["C", 0.5, 0.3333, 0.1245], ["C", 0.6667, 0.6667, 0.1245], ["C", 0.8333, 0.0, 0.1245], ["C", 0.6667, 0.1667, 0.1245], ["C", 0.8333, 0.5, 0.1245], ["C", 0.0, 0.8333, 0.1245], ["C", 0.0, 0.3333, 0.1245], ["Si", 0.1667, 0.6667, 0.1659], ["Si", 0.3333, 0.0, 0.1659], ["Si", 0.1667, 0.1667, 0.1659], ["Si", 0.3333, 0.5, 0.1659], ["Si", 0.5, 0.8333, 0.1659], ["Si", 0.5, 0.3333, 0.1659], ["Si", 0.6667, 0.6667, 0.1659], ["Si", 0.8333, 0.0, 0.1659], ["Si", 0.6667, 0.1667, 0.1659], ["Si", 0.8333, 0.5, 0.1659], ["Si", 0.0, 0.8333, 0.1659], ["Si", 0.0, 0.3333, 0.1659], ["C", 1.0, 0.5, 0.1796], ["C", 0.1667, 0.8333, 0.1796], ["C", 0.0, 0.0, 0.1796], ["C", 0.1667, 0.3333, 0.1796], ["C", 0.3333, 0.6667, 0.1796], ["C", 0.3333, 0.1667, 0.1796], ["C", 0.5, 0.5, 0.1796], ["C", 0.6667, 0.8333, 0.1796], ["C", 0.5, 1.0, 0.1796], ["C", 0.6667, 0.3333, 0.1796], ["C", 0.8333, 0.6667, 0.1796], ["C", 0.8333, 0.1667, 0.1796], ["Si", 1.0, 0.5, 0.2212], ["Si", 0.1667, 0.8333, 0.2212], ["Si", 0.0, 0.0, 0.2212], ["Si", 0.1667, 0.3333, 0.2212], ["Si", 0.3333, 0.6667, 0.2212], ["Si", 0.3333, 0.1667, 0.2212], ["Si", 0.5, 0.5, 0.2212], ["Si", 0.6667, 0.8333, 0.2212], ["Si", 0.5, 1.0, 0.2212], ["Si", 0.6667, 0.3333, 0.2212], ["Si", 0.8333, 0.6667, 0.2212], ["Si", 0.8333, 0.1667, 0.2212], ["C", 0.1667, 0.6667, 0.2351], ["C", 0.3333, 0.0, 0.2351], ["C", 0.1667, 0.1667, 0.2351], ["C", 0.3333, 0.5, 0.2351], ["C", 0.5, 0.8333, 0.2351], ["C", 0.5, 0.3333, 0.2351], ["C", 0.6667, 0.6667, 0.2351], ["C", 0.8333, 0.0, 0.2351], ["C", 0.6667, 0.1667, 0.2351], ["C", 0.8333, 0.5, 0.2351], ["C", 0.0, 0.8333, 0.2351], ["C", 0.0, 0.3333, 0.2351], ["H", 0.1667, 0.6667, 0.2586], ["H", 0.3333, 0.0, 0.2586], ["H", 0.1667, 0.1667, 0.2586], ["H", 0.3333, 0.5, 0.2586], ["H", 0.5, 0.8333, 0.2586], ["H", 0.5, 0.3333, 0.2586], ["H", 0.6667, 0.6667, 0.2586], ["H", 0.8333, 0.0, 0.2586], ["H", 0.6667, 0.1667, 0.2586], ["H", 0.8333, 0.5, 0.2586], ["H", 0.0, 0.8333, 0.2586], ["H", 0.0, 0.3333, 0.2586], ["O", 0.5127, 0.0569, 0.8298], ["Ta", 0.03, 0.69, 0.6694], ["O", 0.8979, 0.4217, 0.8388], ["O", 0.1465, 0.8161, 0.8403], ["O", 0.1902, 0.4887, 0.8073], ["O", 0.6592, 0.3336, 0.7897], ["O", 0.3604, 0.4933, 0.871], ["Pr", 0.9029, 0.0167, 0.821], ["O", 0.5126, 0.0141, 0.6353], ["O", 0.9485, 0.3444, 0.9017], ["O", 0.8488, 0.6727, 0.6404], ["O", 0.7073, 0.2354, 0.7276], ["O", 0.891, 0.1668, 0.6893], ["O", 0.6599, 0.3756, 0.9652], ["Ta", 0.8554, 0.025, 0.6611], ["O", 0.9399, 0.5886, 0.7961], ["O", 0.1348, 0.4413, 0.6926], ["Ta", 0.6637, 0.5609, 0.94], ["Ta", 0.5575, 0.0219, 0.8695], ["O", 0.4743, 0.6957, 0.7594], ["O", 0.1732, 0.3426, 0.9636], ["O", 0.7598, 0.0661, 0.8556], ["Pr", 0.7928, 0.5003, 0.7492], ["O", 0.9977, 0.0178, 0.6378], ["O", 0.8935, 0.2385, 0.7943], ["Pr", 0.7371, 0.5346, 0.8299], ["O", 0.4935, 0.8171, 0.8563], ["O", 0.6765, 0.2239, 0.8785], ["O", 0.7461, 0.688, 0.7305], ["O", 0.6047, 0.9779, 0.9101], ["O", 0.8287, 0.1687, 0.9631], ["O", 0.3692, 0.983, 0.8807], ["O", 0.092, 0.1538, 0.7854], ["O", 0.6195, 0.4153, 0.6901], ["O", 0.1904, 0.7214, 0.6911], ["Pr", 0.9264, 0.1995, 0.7432], ["O", 0.2639, 0.0154, 0.7961], ["O", 0.4999, 0.9816, 0.963], ["O", 0.8288, 0.6732, 0.9636], ["O", 0.0339, 0.259, 0.8491], ["Pr", 0.7283, 0.2576, 0.9323], ["O", 0.7976, 0.8925, 0.692], ["O", 0.6658, 0.5876, 0.7843], ["O", 0.2145, 0.7413, 0.7794], ["Ta", 0.1791, 0.9537, 0.8744], ["Ta", 0.9436, 0.88, 0.7267], ["O", 0.3834, 0.2995, 0.787], ["Ta", 0.1566, 0.9936, 0.9404], ["Ta", 0.8812, 0.2739, 0.8644], ["O", 0.2254, 0.3684, 0.7437], ["Pr", 0.6615, 0.645, 0.6778], ["O", 0.4739, 0.1226, 0.6869], ["O", 0.0778, 0.0822, 0.7277], ["O", 0.1684, 0.8213, 0.6381], ["O", 0.0122, 0.0021, 0.9624], ["Ta", 0.4617, 0.2723, 0.6676], ["O", 0.3484, 0.6843, 0.965], ["O", 0.9899, 0.5156, 0.64], ["Pr", 0.2667, 0.3222, 0.8326], ["O", 0.5129, 0.0546, 0.7731], ["O", 0.3345, 0.1662, 0.6356], ["O", 0.4524, 0.907, 0.7218], ["O", 0.388, 0.7061, 0.9105], ["O", 0.6823, 0.8588, 0.6395], ["O", 0.3225, 0.6375, 0.638], ["O", 0.6346, 0.321, 0.6375], ["O", 0.3131, 0.1393, 0.9636], ["O", 0.8214, 0.9351, 0.7521], ["O", 0.2343, 0.1072, 0.9059], ["O", 0.43, 0.6317, 0.6895], ["Pr", 0.165, 0.4911, 0.9315], ["O", 0.3708, 0.1587, 0.7375], ["O", 0.1698, 0.8463, 0.9627], ["O", 0.6548, 0.8262, 0.9649], ["O", 0.1642, 0.3387, 0.6364], ["O", 0.6651, 0.8529, 0.8006], ["Ta", 0.4791, 0.1913, 0.8037], ["O", 0.0232, 0.8128, 0.7538], ["Ta", 0.5061, 0.0936, 0.733], ["Ta", 0.0024, 0.4396, 0.7992], ["O", 0.9974, 0.8273, 0.6902], ["O", 0.4904, 0.2993, 0.837], ["O", 0.6154, 0.683, 0.9157], ["O", 0.6926, 0.4642, 0.9109], ["O", 0.821, 0.1585, 0.6359], ["Ta", 0.2789, 0.4641, 0.6685], ["O", 0.6564, 0.6754, 0.8546], ["O", 0.9949, 0.4938, 0.9623], ["O", 0.1264, 0.0616, 0.8503], ["O", 0.0004, 0.4503, 0.7558], ["Ta", 0.1027, 0.8212, 0.7989], ["O", 0.4865, 0.4827, 0.6392], ["O", 0.9294, 0.8228, 0.8081], ["O", 0.9038, 0.5437, 0.6962], ["Pr", 0.7986, 0.3208, 0.6744], ["Ta", 0.663, 0.7456, 0.7678], ["Ta", 0.5147, 0.8334, 0.9406], ["O", 0.494, 0.4971, 0.964], ["Pr", 0.2452, 0.6129, 0.7347], ["O", 0.0643, 0.8427, 0.9062], ["Ta", 0.2374, 0.214, 0.7569], ["Pr", 0.4325, 0.8305, 0.8033], ["O", 0.3288, 0.3245, 0.6837], ["Ta", 0.5144, 0.6713, 0.8785], ["Pr", 0.4207, 0.8553, 0.6708]]}, "structure_after_r2scan": {"lattice_angstrom": [[9.228, 5.328, 0.0], [-9.228, 5.328, 0.0], [0.0, 0.0, 45.523]], "sites_fractional": [["Si", 0.9985, 0.5009, 0.6037], ["Si", 0.1707, 0.8321, 0.6025], ["Si", 0.0031, 0.002, 0.6014], ["Si", 0.1668, 0.3325, 0.6013], ["Si", 0.3308, 0.6584, 0.6025], ["Si", 0.3333, 0.1647, 0.6008], ["Si", 0.4982, 0.4961, 0.6034], ["Si", 0.6677, 0.8361, 0.6031], ["Si", 0.5022, 0.0026, 0.6012], ["Si", 0.6612, 0.3299, 0.6017], ["Si", 0.8368, 0.6665, 0.6048], ["Si", 0.8313, 0.1667, 0.6003], ["C", 0.1664, 0.6638, 0.5888], ["C", 0.3331, 0.9983, 0.5878], ["C", 0.1669, 0.1663, 0.5878], ["C", 0.3344, 0.4972, 0.5879], ["C", 0.4988, 0.8304, 0.5893], ["C", 0.4988, 0.3331, 0.5877], ["C", 0.6679, 0.667, 0.591], ["C", 0.8338, 0.9995, 0.5881], ["C", 0.6674, 0.1682, 0.5871], ["C", 0.8316, 0.4989, 0.5895], ["C", 0.002, 0.8333, 0.5896], ["C", 0.9998, 0.3348, 0.5889], ["Si", 0.1665, 0.6658, 0.5471], ["Si", 0.3329, 0.9993, 0.5466], ["Si", 0.1667, 0.1666, 0.5465], ["Si", 0.3338, 0.4995, 0.5467], ["Si", 0.4996, 0.8323, 0.5472], ["Si", 0.4998, 0.3336, 0.5466], ["Si", 0.6669, 0.6666, 0.5478], ["Si", 0.8331, 0.9994, 0.5466], ["Si", 0.6668, 0.1674, 0.5462], ["Si", 0.833, 0.4998, 0.5474], ["Si", 0.0003, 0.8331, 0.5473], ["Si", 0.9999, 0.3343, 0.5469], ["C", 0.1667, 0.5, 0.533], ["C", 0.3333, 0.8333, 0.533], ["C", 0.1667, 1.0, 0.533], ["C", 0.3333, 0.3333, 0.533], ["C", 0.5, 0.6667, 0.533], ["C", 0.5, 0.1667, 0.533], ["C", 0.6667, 0.5, 0.533], ["C", 0.8333, 0.8333, 0.533], ["C", 0.6667, 1.0, 0.533], ["C", 0.8333, 0.3333, 0.533], ["C", 0.0, 0.6667, 0.533], ["C", 0.0, 0.1667, 0.533], ["Si", 0.1667, 0.5, 0.4914], ["Si", 0.3333, 0.8333, 0.4914], ["Si", 0.1667, 1.0, 0.4914], ["Si", 0.3333, 0.3333, 0.4914], ["Si", 0.5, 0.6667, 0.4914], ["Si", 0.5, 0.1667, 0.4914], ["Si", 0.6667, 0.5, 0.4914], ["Si", 0.8333, 0.8333, 0.4914], ["Si", 0.6667, 1.0, 0.4914], ["Si", 0.8333, 0.3333, 0.4914], ["Si", 0.0, 0.6667, 0.4914], ["Si", 0.0, 0.1667, 0.4914], ["C", 0.1667, 0.6667, 0.4775], ["C", 0.3333, 0.0, 0.4775], ["C", 0.1667, 0.1667, 0.4775], ["C", 0.3333, 0.5, 0.4775], ["C", 0.5, 0.8333, 0.4775], ["C", 0.5, 0.3333, 0.4775], ["C", 0.6667, 0.6667, 0.4775], ["C", 0.8333, 0.0, 0.4775], ["C", 0.6667, 0.1667, 0.4775], ["C", 0.8333, 0.5, 0.4775], ["C", 0.0, 0.8333, 0.4775], ["C", 0.0, 0.3333, 0.4775], ["Si", 0.1667, 0.6667, 0.436], ["Si", 0.3333, 0.0, 0.436], ["Si", 0.1667, 0.1667, 0.436], ["Si", 0.3333, 0.5, 0.436], ["Si", 0.5, 0.8333, 0.436], ["Si", 0.5, 0.3333, 0.436], ["Si", 0.6667, 0.6667, 0.436], ["Si", 0.8333, 0.0, 0.436], ["Si", 0.6667, 0.1667, 0.436], ["Si", 0.8333, 0.5, 0.436], ["Si", 0.0, 0.8333, 0.436], ["Si", 0.0, 0.3333, 0.436], ["C", 1.0, 0.5, 0.4223], ["C", 0.1667, 0.8333, 0.4223], ["C", 0.0, 0.0, 0.4223], ["C", 0.1667, 0.3333, 0.4223], ["C", 0.3333, 0.6667, 0.4223], ["C", 0.3333, 0.1667, 0.4223], ["C", 0.5, 0.5, 0.4223], ["C", 0.6667, 0.8333, 0.4223], ["C", 0.5, 1.0, 0.4223], ["C", 0.6667, 0.3333, 0.4223], ["C", 0.8333, 0.6667, 0.4223], ["C", 0.8333, 0.1667, 0.4223], ["Si", 1.0, 0.5, 0.3807], ["Si", 0.1667, 0.8333, 0.3807], ["Si", 0.0, 0.0, 0.3807], ["Si", 0.1667, 0.3333, 0.3807], ["Si", 0.3333, 0.6667, 0.3807], ["Si", 0.3333, 0.1667, 0.3807], ["Si", 0.5, 0.5, 0.3807], ["Si", 0.6667, 0.8333, 0.3807], ["Si", 0.5, 1.0, 0.3807], ["Si", 0.6667, 0.3333, 0.3807], ["Si", 0.8333, 0.6667, 0.3807], ["Si", 0.8333, 0.1667, 0.3807], ["C", 0.1667, 0.6667, 0.3669], ["C", 0.3333, 0.0, 0.3669], ["C", 0.1667, 0.1667, 0.3669], ["C", 0.3333, 0.5, 0.3669], ["C", 0.5, 0.8333, 0.3669], ["C", 0.5, 0.3333, 0.3669], ["C", 0.6667, 0.6667, 0.3669], ["C", 0.8333, 0.0, 0.3669], ["C", 0.6667, 0.1667, 0.3669], ["C", 0.8333, 0.5, 0.3669], ["C", 0.0, 0.8333, 0.3669], ["C", 0.0, 0.3333, 0.3669], ["H", 0.1667, 0.6667, 0.3434], ["H", 0.3333, 0.0, 0.3434], ["H", 0.1667, 0.1667, 0.3434], ["H", 0.3333, 0.5, 0.3434], ["H", 0.5, 0.8333, 0.3434], ["H", 0.5, 0.3333, 0.3434], ["H", 0.6667, 0.6667, 0.3434], ["H", 0.8333, 0.0, 0.3434], ["H", 0.6667, 0.1667, 0.3434], ["H", 0.8333, 0.5, 0.3434], ["H", 0.0, 0.8333, 0.3434], ["H", 0.0, 0.3333, 0.3434], ["Si", 0.9987, 0.4964, 0.9975], ["Si", 0.1677, 0.8335, 0.9995], ["Si", 0.0012, 0.0019, 0.9992], ["Si", 0.1668, 0.3342, 0.9989], ["Si", 0.3347, 0.6702, 0.0011], ["Si", 0.3306, 0.1639, 0.0001], ["Si", 0.4967, 0.4983, 0.9998], ["Si", 0.6667, 0.8331, 0.0009], ["Si", 0.4997, 0.0014, 0.0008], ["Si", 0.6647, 0.3388, 0.0003], ["Si", 0.8347, 0.6681, 0.0003], ["Si", 0.8336, 0.1672, 0.9988], ["C", 0.1647, 0.666, 0.0128], ["C", 0.333, 0.9991, 0.014], ["C", 0.166, 0.167, 0.0134], ["C", 0.3335, 0.5019, 0.0135], ["C", 0.5019, 0.8359, 0.0146], ["C", 0.496, 0.3321, 0.0137], ["C", 0.6661, 0.6658, 0.0135], ["C", 0.834, 0.9996, 0.0129], ["C", 0.6661, 0.17, 0.0129], ["C", 0.8348, 0.5018, 0.0133], ["C", 0.0009, 0.8347, 0.013], ["C", 0.9998, 0.3328, 0.0133], ["Si", 0.1656, 0.666, 0.0548], ["Si", 0.3332, 0.9997, 0.0553], ["Si", 0.1662, 0.1667, 0.0549], ["Si", 0.3332, 0.5001, 0.0551], ["Si", 0.5004, 0.8338, 0.0557], ["Si", 0.4988, 0.3328, 0.0552], ["Si", 0.6664, 0.6663, 0.0552], ["Si", 0.834, 0.0002, 0.0549], ["Si", 0.6666, 0.1676, 0.0549], ["Si", 0.8341, 0.5002, 0.0549], ["Si", 0.0002, 0.8335, 0.055], ["Si", 1.0, 0.3333, 0.0546], ["C", 0.1667, 0.5, 0.069], ["C", 0.3333, 0.8333, 0.069], ["C", 0.1667, 1.0, 0.069], ["C", 0.3333, 0.3333, 0.069], ["C", 0.5, 0.6667, 0.069], ["C", 0.5, 0.1667, 0.069], ["C", 0.6667, 0.5, 0.069], ["C", 0.8333, 0.8333, 0.069], ["C", 0.6667, 1.0, 0.069], ["C", 0.8333, 0.3333, 0.069], ["C", 0.0, 0.6667, 0.069], ["C", 0.0, 0.1667, 0.069], ["Si", 0.1667, 0.5, 0.1106], ["Si", 0.3333, 0.8333, 0.1106], ["Si", 0.1667, 1.0, 0.1106], ["Si", 0.3333, 0.3333, 0.1106], ["Si", 0.5, 0.6667, 0.1106], ["Si", 0.5, 0.1667, 0.1106], ["Si", 0.6667, 0.5, 0.1106], ["Si", 0.8333, 0.8333, 0.1106], ["Si", 0.6667, 1.0, 0.1106], ["Si", 0.8333, 0.3333, 0.1106], ["Si", 0.0, 0.6667, 0.1106], ["Si", 0.0, 0.1667, 0.1106], ["C", 0.1667, 0.6667, 0.1245], ["C", 0.3333, 0.0, 0.1245], ["C", 0.1667, 0.1667, 0.1245], ["C", 0.3333, 0.5, 0.1245], ["C", 0.5, 0.8333, 0.1245], ["C", 0.5, 0.3333, 0.1245], ["C", 0.6667, 0.6667, 0.1245], ["C", 0.8333, 0.0, 0.1245], ["C", 0.6667, 0.1667, 0.1245], ["C", 0.8333, 0.5, 0.1245], ["C", 0.0, 0.8333, 0.1245], ["C", 0.0, 0.3333, 0.1245], ["Si", 0.1667, 0.6667, 0.1659], ["Si", 0.3333, 0.0, 0.1659], ["Si", 0.1667, 0.1667, 0.1659], ["Si", 0.3333, 0.5, 0.1659], ["Si", 0.5, 0.8333, 0.1659], ["Si", 0.5, 0.3333, 0.1659], ["Si", 0.6667, 0.6667, 0.1659], ["Si", 0.8333, 0.0, 0.1659], ["Si", 0.6667, 0.1667, 0.1659], ["Si", 0.8333, 0.5, 0.1659], ["Si", 0.0, 0.8333, 0.1659], ["Si", 0.0, 0.3333, 0.1659], ["C", 1.0, 0.5, 0.1796], ["C", 0.1667, 0.8333, 0.1796], ["C", 0.0, 0.0, 0.1796], ["C", 0.1667, 0.3333, 0.1796], ["C", 0.3333, 0.6667, 0.1796], ["C", 0.3333, 0.1667, 0.1796], ["C", 0.5, 0.5, 0.1796], ["C", 0.6667, 0.8333, 0.1796], ["C", 0.5, 1.0, 0.1796], ["C", 0.6667, 0.3333, 0.1796], ["C", 0.8333, 0.6667, 0.1796], ["C", 0.8333, 0.1667, 0.1796], ["Si", 1.0, 0.5, 0.2212], ["Si", 0.1667, 0.8333, 0.2212], ["Si", 0.0, 0.0, 0.2212], ["Si", 0.1667, 0.3333, 0.2212], ["Si", 0.3333, 0.6667, 0.2212], ["Si", 0.3333, 0.1667, 0.2212], ["Si", 0.5, 0.5, 0.2212], ["Si", 0.6667, 0.8333, 0.2212], ["Si", 0.5, 1.0, 0.2212], ["Si", 0.6667, 0.3333, 0.2212], ["Si", 0.8333, 0.6667, 0.2212], ["Si", 0.8333, 0.1667, 0.2212], ["C", 0.1667, 0.6667, 0.2351], ["C", 0.3333, 0.0, 0.2351], ["C", 0.1667, 0.1667, 0.2351], ["C", 0.3333, 0.5, 0.2351], ["C", 0.5, 0.8333, 0.2351], ["C", 0.5, 0.3333, 0.2351], ["C", 0.6667, 0.6667, 0.2351], ["C", 0.8333, 0.0, 0.2351], ["C", 0.6667, 0.1667, 0.2351], ["C", 0.8333, 0.5, 0.2351], ["C", 0.0, 0.8333, 0.2351], ["C", 0.0, 0.3333, 0.2351], ["H", 0.1667, 0.6667, 0.2586], ["H", 0.3333, 0.0, 0.2586], ["H", 0.1667, 0.1667, 0.2586], ["H", 0.3333, 0.5, 0.2586], ["H", 0.5, 0.8333, 0.2586], ["H", 0.5, 0.3333, 0.2586], ["H", 0.6667, 0.6667, 0.2586], ["H", 0.8333, 0.0, 0.2586], ["H", 0.6667, 0.1667, 0.2586], ["H", 0.8333, 0.5, 0.2586], ["H", 0.0, 0.8333, 0.2586], ["H", 0.0, 0.3333, 0.2586], ["O", 0.5189, 0.0328, 0.8287], ["Ta", 0.04, 0.6842, 0.6696], ["O", 0.9319, 0.4259, 0.8383], ["O", 0.1672, 0.8149, 0.8406], ["O", 0.2319, 0.5014, 0.8127], ["O", 0.6635, 0.3198, 0.7881], ["O", 0.3181, 0.4731, 0.8831], ["Pr", 0.9324, 0.0301, 0.8185], ["O", 0.5153, 0.0166, 0.6359], ["O", 0.969, 0.3406, 0.9014], ["O", 0.8507, 0.6698, 0.641], ["O", 0.7315, 0.235, 0.7283], ["O", 0.8932, 0.1607, 0.6901], ["O", 0.6618, 0.3628, 0.9643], ["Ta", 0.8596, 0.0215, 0.6611], ["O", 0.9496, 0.5832, 0.7966], ["O", 0.1521, 0.4337, 0.6945], ["Ta", 0.6729, 0.5395, 0.9398], ["Ta", 0.5795, 0.018, 0.8679], ["O", 0.4941, 0.694, 0.7611], ["O", 0.1781, 0.3416, 0.9636], ["O", 0.7815, 0.0641, 0.8541], ["Pr", 0.8188, 0.5035, 0.7495], ["O", 0.003, 0.0166, 0.6382], ["O", 0.9408, 0.2636, 0.7935], ["Pr", 0.7282, 0.4915, 0.8282], ["O", 0.5168, 0.8064, 0.8588], ["O", 0.6994, 0.2216, 0.8762], ["O", 0.7624, 0.6859, 0.7304], ["O", 0.6201, 0.9892, 0.9112], ["O", 0.8238, 0.1587, 0.9639], ["O", 0.3927, 0.9831, 0.8812], ["O", 0.1028, 0.1472, 0.7817], ["O", 0.632, 0.4141, 0.6898], ["O", 0.2002, 0.7144, 0.6914], ["Pr", 0.9687, 0.2176, 0.7417], ["O", 0.274, 0.9996, 0.7932], ["O", 0.4963, 0.9901, 0.9639], ["O", 0.8289, 0.6679, 0.9634], ["O", 0.058, 0.2512, 0.8493], ["Pr", 0.7505, 0.2596, 0.9299], ["O", 0.8198, 0.8917, 0.6919], ["O", 0.6896, 0.5869, 0.7845], ["O", 0.2164, 0.7074, 0.7833], ["Ta", 0.2049, 0.9583, 0.8744], ["Ta", 0.9628, 0.88, 0.7268], ["O", 0.3869, 0.2885, 0.7912], ["Ta", 0.163, 0.9953, 0.9403], ["Ta", 0.9079, 0.2736, 0.8633], ["O", 0.2526, 0.3745, 0.7449], ["Pr", 0.6739, 0.645, 0.6781], ["O", 0.4859, 0.1222, 0.6889], ["O", 0.1093, 0.08, 0.7271], ["O", 0.1751, 0.8187, 0.6386], ["O", 0.0152, 0.0009, 0.9622], ["Ta", 0.4728, 0.2681, 0.668], ["O", 0.3481, 0.6891, 0.9651], ["O", 0.9921, 0.5097, 0.6404], ["Pr", 0.3044, 0.3334, 0.839], ["O", 0.5289, 0.0326, 0.7733], ["O", 0.3397, 0.1665, 0.6365], ["O", 0.4732, 0.9022, 0.7203], ["O", 0.4066, 0.7132, 0.9122], ["O", 0.6833, 0.857, 0.6406], ["O", 0.327, 0.6364, 0.6385], ["O", 0.6414, 0.3192, 0.6379], ["O", 0.3152, 0.1405, 0.9642], ["O", 0.8448, 0.9368, 0.7526], ["O", 0.2554, 0.1093, 0.9062], ["O", 0.4433, 0.6322, 0.6893], ["Pr", 0.1811, 0.4939, 0.9308], ["O", 0.4136, 0.1694, 0.7433], ["O", 0.1727, 0.848, 0.963], ["O", 0.6539, 0.8271, 0.964], ["O", 0.1705, 0.3372, 0.6371], ["O", 0.6892, 0.8473, 0.8022], ["Ta", 0.4824, 0.1681, 0.8012], ["O", 0.0342, 0.8006, 0.7537], ["Ta", 0.5332, 0.089, 0.7337], ["Ta", 0.0508, 0.465, 0.7987], ["O", 0.0127, 0.8225, 0.6905], ["O", 0.505, 0.2672, 0.8369], ["O", 0.6254, 0.6494, 0.9112], ["O", 0.7194, 0.4545, 0.9106], ["O", 0.8266, 0.1599, 0.6365], ["Ta", 0.2925, 0.461, 0.6684], ["O", 0.5556, 0.5618, 0.8493], ["O", 0.9982, 0.4885, 0.9617], ["O", 0.1618, 0.0699, 0.8492], ["O", 0.0347, 0.4632, 0.7545], ["Ta", 0.1116, 0.81, 0.7999], ["O", 0.4915, 0.4853, 0.6399], ["O", 0.9502, 0.8261, 0.8099], ["O", 0.9157, 0.539, 0.6969], ["Pr", 0.8052, 0.3178, 0.6745], ["Ta", 0.685, 0.7449, 0.7683], ["Ta", 0.5189, 0.8497, 0.9418], ["O", 0.5041, 0.496, 0.9635], ["Pr", 0.2745, 0.6177, 0.7335], ["O", 0.08, 0.848, 0.9053], ["Ta", 0.2622, 0.2169, 0.7573], ["Pr", 0.4454, 0.8007, 0.8061], ["O", 0.3429, 0.3238, 0.6847], ["Ta", 0.4977, 0.6379, 0.8807], ["Pr", 0.4248, 0.8491, 0.6699]]}, "definitions": "The barrier for holes is the channel's valence edge less the insulator's, and that for electrons is the insulator's conduction edge less the channel's. By our own rule, the glass's valence edge passes over one filled level for every 20 anions, which in oxides usually puts it 0.2 to 0.7 eV under the highest, and with nitrogen can put it further. Its conduction edge passes over up to as many empty levels that are spread over fewer than ten atoms.", "notes_on_the_results": {"known_limit": "Against 12 measured cases on GaN and SiC, ten of this method's conduction edges were within about 0.8 eV, as often high as low. MgO's was about 3 eV too low, and that of an oxide of Al and Ti 1.5 eV too high. So a change in the barrier for electrons between insulators was no better than predicting none. Where our DFT code holds a lanthanide's 4f shell in the core, it uses pslibrary's PAW files with an added f projector. That projector was set by agreement with VASP, so a repeat in VASP isn't wholly independent. "}, "run_times": ["r²SCAN and HSE06 on the channel's crystal in our DFT code (8 atoms): 8 s on 16 vCPUs (Intel Xeon).", "melt, quench and vibrations of the glass with PET-MAD, 6 runs (93 atoms): 1,239 to 1,942 s each on 4 vCPUs (AMD EPYC).", "r²SCAN relaxation of the glass in our DFT code, 6 runs (93 atoms): 182 to 461 s each on 16 vCPUs (AMD EPYC).", "levels of the glass in our DFT code, once with HSE06 and twice with dielectric-dependent PBE0, 6 runs (93 atoms): 188 to 237 s each on 16 vCPUs (AMD EPYC).", "melt and quench of the insulator on the channel with PET-MAD, 10 runs (273 atoms): 677 to 1,231 s each on 16 vCPUs (AMD EPYC, Intel Xeon).", "r²SCAN relaxation of the stack in our DFT code, 10 runs (369 atoms): 244 to 785 s each on 16 vCPUs (AMD EPYC, Intel Xeon)."]}